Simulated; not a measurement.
{"material": "amorphous SiO₂/largely crystalline HfO₂ with an oxide layer of 75% Sr and 25% Tc", "family": "dipole layers between amorphous silica and largely crystalline hafnia", "design": {"dopant": "Tc", "codopant": "Sr", "share": 75}, "added_cations_1e14_per_cm2": {"Sr": 5.44, "Tc": 1.81}, "method": "Learned potentials made this structure. NEP89 quenched the two films, and PET-MAD relaxed them, and then, with every mass set to 25 u, melted the middle of the stack at 5000 K, held it at 3200 K for 4.5 ps, cooled it to 1400 K in 9 ps and then to 100 K, and relaxed it. r²SCAN at 500 eV (PAW, Γ point, dipole correction) then relaxed it for up to 12 steps, towards 0.12 eV/Å. Atoms tagged 0 stayed where the potentials put them, and those tagged 2 moved as one body. The undoped stacks' and crystalline oxides' values were calculated beforehand in the DFT code, with the same PAW files. A threshold shift is the vacuum step of a blank, which is the same stack with a layer of HfO₂, less this stack's. In trials with Tc alone, no chain of bonds joined the silica to the hafnia in 8 of 11 cells. The shift of such a cell is that of two separate faces with the oxide between them, and not of a bonded gate stack.", "check_against_measurements": "This method missed its check: for six elements, differences between mean shifts were 0.32 V off, where 0.25 was allowed and predicting no change gives 0.44. That supports a large change's direction, and not its size. The other quantities are unchecked. Measured with Sr alone, in other stacks: the most negative of five caps of unknown dose (Kirsch et al., Applied Physics Letters, 2008), whose shifts were 0.25 to 0.6 V in size (Sivasubramani et al., VLSI Symposium 2007). No measured shift was compared for Tc.", "limits": "There is no silicon channel, gate metal or fixed charge, and the layer was put at the interface by hand. The potentials have no explicit long-range electrostatics. PET-MAD's energies favour large dipoles more than r²SCAN's do, so it probably exaggerates differences between layers. The slab's free faces can set its gap. The melt's height is fixed by an assumed volume for each oxide, which the added thickness mostly repeats.", "note": "This is one small glass. Its step scatters from glass to glass by 0.6 to 1.2 V, depending on the layer, so only the mean of many is a prediction. A state's shares are as the DFT code divides it among the atoms, and another division would give other shares.", "zero_of_the_shifts": "The blank only adds HfO₂ to HfO₂, which should shift nothing, yet its vacuum step lies 0.26 ± 0.05 V from that of the stack with no layer, for an unknown cause. So the zero of these shifts is unsure by about that much, and those from the blank were mostly more negative than the measured ones.", "threshold_shift_of_all_cells_V": {"mean": -0.883, "standard_error": 0.09, "cells": 110, "mean_from_the_stack_with_no_layer": -0.602}, "r2SCAN": {"vacuum_step_hafnia_less_silica_eV": -1.088, "slab_gap_eV": 1.512, "highest_filled_state_shares": {"O": 0.94, "Si": 0.0, "Hf": 0.04, "Tc": 0.0, "Sr": 0.01}, "lowest_empty_state_shares": {"O": 0.5, "Si": 0.0, "Hf": 0.01, "Tc": 0.48, "Sr": 0.01}, "threshold_shift_V": -0.202, "largest_force_left_eV_per_angstrom": 0.089, "dopants": {"Sr": {"effective_coordination_number": 5.29, "oxygen_bond_angstrom": 2.488, "share_of_its_oxygens_on_Si": 0.5, "share_of_its_oxygens_on_Hf": 0.29}, "Tc": {"effective_coordination_number": 3.98, "oxygen_bond_angstrom": 1.715, "share_of_its_oxygens_on_Si": 0.0, "share_of_its_oxygens_on_Hf": 0.25}}, "Si_O_Si_bridges": 44, "oxygens_on_one_Si": 8, "O_O_bonds": 0}, "structure_from_the_learned_potentials": {"cell_angstrom": [10.5, 10.5, 30.0], "elements": "O O O Si O Si Si Si Si O O O Si O O Si O O Si O Si O O Si O Si O Si O Si O O O O O Si O O Si O Si O O O O O O Si O O O O O O O Si O Si Si Si Si O Si O O O O O Si O O O O Hf O Hf Hf O O O O O O O O O Hf Hf O O O Hf O Hf O O O O Hf O Hf O O O Hf O Hf Hf O O O O Hf Hf Hf O Hf Hf O Hf O O O Hf Hf Hf O O O Hf O Hf O O O O O O O O Hf O O O O Tc O O O Sr O O O Sr O O Sr O O Sr O Sr Sr O Tc", "tags": "101001111001011111000011000010001111110101010010000100011110101101010100221221221222211121211122222122112111212212211112111122121221112121111222111111111111111111111", "positions_angstrom": [[3.076, 6.416, 12.757], [8.64, 5.703, 7.604], [2.095, 9.774, 9.239], [5.654, 4.928, 6.794], [6.681, 10.021, 8.904], [6.21, 1.06, 9.2], [10.432, 4.158, 11.532], [2.082, 6.223, 11.542], [1.458, 4.718, 9.255], [6.353, 4.644, 8.241], [8.553, 8.902, 7.486], [0.556, 2.758, 12.156], [1.719, 0.686, 8.585], [8.566, 0.453, 12.628], [7.47, 6.425, 11.977], [9.424, 10.044, 11.569], [5.049, 0.567, 10.359], [0.447, 0.067, 11.754], [2.967, 1.622, 6.016], [2.766, 3.223, 5.705], [8.082, 9.222, 8.983], [2.188, 3.916, 8.074], [7.871, 7.801, 9.741], [1.294, 1.422, 11.484], [8.873, 7.211, 5.457], [7.969, 4.474, 8.451], [9.904, 9.843, 5.445], [2.728, 4.519, 6.659], [10.052, 0.716, 14.886], [0.227, 0.651, 5.986], [0.451, 7.987, 6.827], [4.494, 1.259, 5.523], [7.85, 2.094, 14.456], [9.07, 10.113, 9.972], [8.1, 4.766, 10.017], [2.738, 8.327, 9.482], [1.472, 1.637, 9.887], [6.411, 8.898, 11.575], [8.563, 2.838, 6.063], [2.683, 1.405, 12.268], [8.208, 5.837, 6.033], [7.156, 2.011, 9.997], [2.876, 1.287, 7.61], [4.595, 1.88, 13.935], [8.455, 3.114, 7.677], [5.592, 3.574, 5.929], [2.547, 5.073, 10.427], [9.53, 8.482, 6.273], [0.432, 0.506, 7.602], [6.58, 5.996, 5.986], [1.726, 0.815, 5.324], [1.864, 7.57, 10.639], [4.114, 5.325, 6.92], [0.811, 6.047, 8.613], [7.326, 1.817, 5.648], [7.675, 7.875, 11.349], [4.399, 9.97, 12.578], [3.593, 0.693, 13.446], [5.003, 9.598, 11.094], [1.43, 6.865, 7.361], [8.554, 0.626, 14.328], [1.761, 5.754, 6.21], [7.592, 4.852, 11.556], [0.172, 4.001, 9.945], [8.563, 4.352, 5.378], [2.789, 10.363, 14.528], [5.712, 1.647, 7.762], [4.206, 8.535, 10.162], [5.797, 2.002, 6.191], [9.035, 8.52, 12.001], [2.737, 7.598, 7.991], [9.898, 2.016, 5.682], [8.164, 3.005, 22.863], [9.638, 10.004, 24.247], [6.916, 4.828, 17.201], [9.64, 3.004, 24.247], [1.8, 8.254, 23.144], [6.751, 8.213, 21.094], [0.434, 4.752, 24.615], [2.914, 6.504, 22.86], [8.718, 8.508, 17.72], [5.634, 6.506, 22.666], [8.492, 1.255, 24.676], [3.241, 4.754, 24.674], [8.162, 6.507, 22.864], [1.772, 3.45, 15.897], [0.406, 2.868, 20.5], [2.81, 7.932, 18.523], [0.433, 8.255, 24.618], [9.142, 3.277, 19.529], [5.633, 10.004, 22.666], [5.458, 10.024, 20.571], [10.351, 7.645, 15.631], [0.447, 6.618, 20.521], [0.387, 3.003, 22.659], [5.682, 1.254, 24.623], [2.916, 3.004, 22.859], [8.493, 8.256, 24.676], [4.387, 3.003, 24.25], [1.59, 1.31, 21.046], [7.051, 1.255, 23.151], [3.24, 1.255, 24.673], [1.496, 3.014, 18.701], [4.471, 1.217, 20.218], [7.052, 4.755, 23.15], [6.974, 9.906, 19.16], [5.23, 6.448, 20.41], [0.763, 9.99, 20.438], [0.384, 10.003, 22.66], [6.793, 4.78, 20.906], [0.385, 6.505, 22.661], [8.494, 4.757, 24.675], [8.149, 8.053, 19.615], [7.049, 8.256, 23.153], [1.803, 4.752, 23.144], [1.728, 8.206, 21.066], [5.312, 3.023, 20.597], [7.798, 4.77, 19.063], [4.071, 3.573, 17.507], [4.384, 10.004, 24.25], [1.373, 6.662, 18.827], [6.728, 6.638, 18.993], [1.123, 4.696, 20.968], [7.276, 9.543, 16.877], [1.802, 1.254, 23.143], [9.638, 6.505, 24.247], [9.81, 8.548, 20.501], [5.682, 4.753, 24.62], [7.644, 9.951, 14.959], [4.385, 6.503, 24.25], [5.637, 3.003, 22.665], [7.971, 1.4, 19.288], [5.613, 8.497, 16.804], [2.833, 1.19, 17.069], [3.24, 8.254, 24.672], [4.336, 8.419, 20.089], [0.433, 1.255, 24.615], [6.928, 1.266, 21.045], [7.523, 7.185, 15.819], [4.28, 6.405, 18.491], [5.631, 6.427, 16.987], [2.912, 10.004, 22.86], [8.162, 10.005, 22.863], [5.681, 8.254, 24.625], [9.238, 5.332, 14.811], [9.124, 6.531, 16.024], [0.671, 5.507, 12.074], [7.635, 1.024, 17.325], [9.056, 6.176, 19.967], [3.886, 8.081, 14.55], [9.822, 0.876, 19.876], [4.256, 4.684, 20.567], [1.665, 9.664, 18.733], [4.303, 4.463, 13.454], [2.756, 8.122, 16.629], [6.59, 2.966, 19.01], [6.514, 1.795, 12.256], [4.82, 5.838, 15.332], [9.429, 5.666, 17.483], [6.264, 2.712, 16.245], [8.963, 4.158, 12.223], [1.111, 9.841, 16.221], [10.128, 3.105, 14.531], [6.295, 4.151, 12.128], [2.548, 2.837, 17.317]]}, "structure_after_r2SCAN": {"cell_angstrom": [10.5, 10.5, 30.0], "elements": "O O O Si O Si Si Si Si O O O Si O O Si O O Si O Si O O Si O Si O Si O Si O O O O O Si O O Si O Si O O O O O O Si O O O O O O O Si O Si Si Si Si O Si O O O O O Si O O O O Hf O Hf Hf O O O O O O O O O Hf Hf O O O Hf O Hf O O O O Hf O Hf O O O Hf O Hf Hf O O O O Hf Hf Hf O Hf Hf O Hf O O O Hf Hf Hf O O O Hf O Hf O O O O O O O O Hf O O O O Tc O O O Sr O O O Sr O O Sr O O Sr O Sr Sr O Tc", "tags": "101001111001011111000011000010001111110101010010000100011110101101010100221221221222211121211122222122112111212212211112111122121221112121111222111111111111111111111", "positions_angstrom": [[2.968, 6.351, 12.728], [8.64, 5.703, 7.604], [2.109, 9.78, 9.242], [5.654, 4.928, 6.794], [6.681, 10.021, 8.904], [6.211, 1.059, 9.194], [10.366, 4.128, 11.481], [1.988, 6.214, 11.504], [1.421, 4.694, 9.24], [6.353, 4.644, 8.241], [8.553, 8.902, 7.486], [0.554, 2.765, 12.132], [1.719, 0.686, 8.585], [8.539, 0.416, 12.574], [7.489, 6.399, 11.975], [9.432, 10.023, 11.541], [5.055, 0.551, 10.347], [0.444, 0.066, 11.744], [2.967, 1.622, 6.016], [2.766, 3.223, 5.705], [8.082, 9.222, 8.983], [2.188, 3.916, 8.074], [7.875, 7.795, 9.731], [1.289, 1.422, 11.475], [8.873, 7.211, 5.457], [7.969, 4.474, 8.451], [9.904, 9.843, 5.445], [2.728, 4.519, 6.659], [9.933, 0.571, 14.868], [0.227, 0.651, 5.986], [0.451, 7.987, 6.827], [4.494, 1.259, 5.523], [7.715, 1.902, 14.44], [9.088, 10.104, 9.947], [8.096, 4.786, 10.009], [2.741, 8.326, 9.471], [1.479, 1.641, 9.882], [6.421, 8.868, 11.555], [8.563, 2.838, 6.063], [2.676, 1.395, 12.267], [8.208, 5.837, 6.033], [7.16, 2.011, 9.986], [2.876, 1.287, 7.61], [4.572, 1.75, 13.947], [8.455, 3.114, 7.677], [5.592, 3.574, 5.929], [2.489, 5.041, 10.432], [9.53, 8.482, 6.273], [0.432, 0.506, 7.602], [6.58, 5.996, 5.986], [1.726, 0.815, 5.324], [1.847, 7.578, 10.615], [4.114, 5.325, 6.92], [0.811, 6.047, 8.613], [7.326, 1.817, 5.648], [7.692, 7.85, 11.341], [4.373, 9.912, 12.521], [3.562, 0.594, 13.412], [5.019, 9.566, 11.058], [1.43, 6.865, 7.361], [8.451, 0.452, 14.281], [1.761, 5.754, 6.21], [7.555, 4.827, 11.536], [0.128, 3.956, 9.894], [8.563, 4.352, 5.378], [2.741, 10.23, 14.448], [5.712, 1.647, 7.762], [4.221, 8.509, 10.124], [5.797, 2.002, 6.191], [9.061, 8.496, 11.973], [2.737, 7.598, 7.991], [9.898, 2.016, 5.682], [7.918, 2.615, 22.646], [9.392, 9.614, 24.031], [6.722, 4.477, 16.999], [9.394, 2.614, 24.031], [1.554, 7.864, 22.928], [6.528, 7.837, 20.881], [0.188, 4.362, 24.399], [2.668, 6.114, 22.643], [8.525, 8.114, 17.534], [5.388, 6.116, 22.45], [8.246, 0.865, 24.46], [2.995, 4.364, 24.458], [7.916, 6.117, 22.647], [1.644, 3.279, 15.722], [0.172, 2.485, 20.309], [2.599, 7.569, 18.326], [0.187, 7.865, 24.402], [8.925, 2.894, 19.312], [5.387, 9.614, 22.45], [5.25, 9.646, 20.348], [10.203, 7.547, 15.55], [0.246, 6.226, 20.289], [0.141, 2.613, 22.443], [5.436, 0.864, 24.406], [2.67, 2.614, 22.643], [8.247, 7.866, 24.46], [4.141, 2.613, 24.033], [1.365, 0.938, 20.83], [6.805, 0.865, 22.935], [2.994, 0.865, 24.456], [1.246, 2.759, 18.494], [4.263, 0.838, 19.99], [6.806, 4.365, 22.933], [6.774, 9.525, 18.936], [5.013, 6.067, 20.199], [0.542, 9.611, 20.232], [0.138, 9.613, 22.444], [6.576, 4.394, 20.694], [0.139, 6.115, 22.444], [8.248, 4.367, 24.459], [7.94, 7.671, 19.418], [6.803, 7.866, 22.936], [1.557, 4.362, 22.928], [1.515, 7.815, 20.843], [5.098, 2.64, 20.38], [7.585, 4.395, 18.854], [3.874, 3.34, 17.42], [4.138, 9.614, 24.034], [1.17, 6.272, 18.594], [6.522, 6.261, 18.799], [0.916, 4.308, 20.766], [7.124, 9.197, 16.679], [1.556, 0.864, 22.927], [9.392, 6.115, 24.031], [9.601, 8.156, 20.298], [5.436, 4.363, 24.404], [7.562, 9.703, 14.782], [4.139, 6.113, 24.034], [5.391, 2.613, 22.449], [7.766, 1.034, 19.087], [5.445, 8.185, 16.576], [2.651, 0.991, 16.901], [2.994, 7.864, 24.456], [4.125, 8.051, 19.882], [0.187, 0.865, 24.399], [6.706, 0.878, 20.83], [7.373, 6.879, 15.606], [4.089, 6.064, 18.271], [5.475, 6.104, 16.79], [2.666, 9.614, 22.644], [7.916, 9.615, 22.647], [5.435, 7.864, 24.409], [9.271, 5.271, 14.511], [9.027, 6.346, 15.818], [0.542, 5.529, 11.97], [7.456, 0.669, 17.138], [8.859, 5.793, 19.713], [3.837, 7.929, 14.459], [9.615, 0.503, 19.666], [4.049, 4.302, 20.332], [1.471, 9.317, 18.544], [4.125, 4.302, 13.248], [2.581, 7.849, 16.446], [6.375, 2.587, 18.792], [6.501, 1.778, 12.231], [4.642, 5.575, 15.146], [9.265, 5.338, 17.192], [5.994, 2.355, 16.125], [8.895, 4.04, 12.17], [1.018, 9.643, 16.082], [9.948, 2.966, 14.49], [6.233, 4.138, 12.06], [2.354, 2.632, 17.155]]}, "run_times": ["melt and quench of 2 cells with the learned potential PET-MAD, 64 runs (165 atoms): 2,570 to 5,866 s each on 4 vCPUs (AMD EPYC, Intel Xeon).", "r²SCAN relaxation, 127 runs (165 atoms): 171 to 1,228 s each on 16 vCPUs (AMD EPYC, Intel Xeon).", "HSE06 single point, 4 runs (165 atoms): 699 to 2,235 s each on 16 vCPUs (AMD EPYC, Intel Xeon)."]}